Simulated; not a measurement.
{"formula": "Cs2SiSe2S", "space_group": "C2/m", "property": "effective masses", "method": {"name": "r²SCAN+rVV10 without spin–orbit coupling or phonons, as the bare bands' conductivity masses, averaged over each edge's carriers at 300 K", "program": "The DFT code and BoltzTraP2 26.3.1", "known_error": "We have no test on bands as narrow as its holes', whose masses depend strongly on the functional, and whose real carriers often hop as small polarons, while in our tests the electrons' masses of 12 semiconductors were 8% off HSE06's."}, "notes": ["A carrier's mass is the harmonic mean over directions.", "The distance to the next band is the least at one k-point, among the states within 0.1 eV of the edge.", "Coordinates of k are in the reciprocal axes of the conventional cell.", "The remaining notes are on the crystal's structure and ground state.", "The gap in r²SCAN+rVV10 is typically 20 to 30% too narrow, by our tests."], "values": {"electron_mass_mₑ": 1.5, "electron_masses_by_direction_mₑ": {"at 13° from [101]": 0.81, "along b": 2.7, "at 9° from [10−1]": 2.9}, "electron_density_of_states_mass_mₑ": 1.9, "effective_density_of_conduction_states_at_300_K_per_cm3": 6.4e+19, "conduction_bottom_at": "zone-boundary point k = (1, 0, −0.5)", "distance_to_the_next_conduction_band_eV": 0.3, "hole_mass_mₑ": 3.4, "hole_masses_by_direction_mₑ": {"along b": 2.3, "at 13° from c": 4.5, "at 13° from the normal to the bc plane": 4.8}, "hole_density_of_states_mass_mₑ": 3.9, "effective_density_of_valence_states_at_300_K_per_cm3": 1.9e+20, "valence_top_at": "Γ", "distance_to_the_next_valence_band_eV": 0.0}, "structure": {"cell": {"a": 14.061, "b": 7.294, "c": 10.165, "beta": 125.83}, "sites": [["Cs", "4i", 0.0785, 0, 0.35], ["Cs", "4i", 0.2911, 0, 0.1831], ["Si", "4i", 0.3915, 0, 0.8285], ["Se", "4i", 0.214, 0, 0.7749], ["Se", "4i", 0.3958, 0, 0.614], ["S", "4g", 0, 0.2781, 0]], "relaxed_in": "r²SCAN+rVV10", "starting_structure": "a calculated one, made by putting other elements into a structure from the Materials Project or the Crystallography Open Database and relaxing it with the learned potential PET-OMat"}, "ground_state": {"method": "r²SCAN+rVV10", "program": "dft", "energy_above_hull_meV_per_atom": 0, "magnetic_order": "none"}, "run_times": {"this_property": ["r²SCAN+rVV10 single point with band energies, 5 runs (12 atoms, 30 k-points): from 10 s (bands at 44 k-points) to 31 s (bands at 320 k-points) on 16 vCPUs, summing to 1.8 min.", "BoltzTraP2, band interpolation and Boltzmann transport (12 atoms, 8 bands, 553 irreducible k-points): 5 s on 4 vCPUs (Intel Xeon).", "Together these used 29 vCPU-minutes."]}}